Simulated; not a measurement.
{"formula": "K4MnNp3O12", "space_group": "Im-3m", "property": "Mössbauer parameters", "of": {"nucleus": "237Np"}, "method": {"name": "r²SCAN", "program": "dft", "known_error": "In our tests its isomer shifts missed 6 measured ones by 6 mm/s on average, of a range of 92."}, "notes": ["The parameters are for atoms at rest. They are calculated with harder PAW data than usual. Velocities are for the γ ray of 59.54 keV. They are calculated without the U, on the structure and in the magnetic order that r²SCAN+U gave. The coupling is eQVzz, for the ground level's tabulated quadrupole moment Q of +3886 mb (Stone, IAEA, INDC(NDS)-0833, 2021).", "The isomer shift is against NpAl₂, from the density at the nucleus by a straight line that is fitted to the measured shifts of 6 sites. So few sites, of which only one is in a metal, make the known error itself unsure. The one of Np(VI) was missed by 16 mm/s when it was left out of the fit. We haven't compared this nucleus's calculated couplings with measured ones.", "Spin–orbit coupling is left out, which can move the gradients at and beside Np. In our tests it moved some heavy elements' by next to nothing, and Bi's in Bi₂Se₃ by over half.", "The gradients are those of the magnetic state, whose order, uneven filling of the orbitals or slight distortion can give a site a gradient or an asymmetry that the structure's symmetry forbids.", "The line was fitted to shifts from −57 to +35 mm/s, so one outside that range may be further off.", "The remaining notes are on the crystal's structure and ground state.", "The ground state's moments on neptunium are the spins alone, without the orbital moments that spin–orbit coupling brings. The real moments on neptunium, and their order, may be quite different, or they may vanish.", "In our tests on oxides, the gap in r²SCAN with a U missed measured ones by 0.5 eV on average, and was about as often too wide as too narrow.", "With spin–orbit coupling a gap in r²SCAN+U is usually too narrow, so it needn't be nearer the real one than the gap without.", "r²SCAN+U can choose the wrong magnetic order, or give one to a crystal that really has none."], "caution": "The crystal's structure or ground state is in some doubt; see the notes after the results.", "structure": {"cell": {"a": 8.429}, "sites": [["K", "8c", 0.25, 0.25, 0.25], ["Mn", "2a", 0, 0, 0], ["Np", "6b", 0, 0.5, 0.5], ["O", "12d", 0.25, 0, 0.5], ["O", "12e", 0.2671, 0, 0]], "relaxed_in": "r²SCAN+U (U = 1.7 eV on Mn and 1 eV on Np)", "starting_structure": "a calculated one from the Alexandria database"}, "values": {"sites": {"Np": {"isomer_shift_mm_per_s": -60, "quadrupole_coupling_mm_per_s": null}}}, "ground_state": {"method": "r²SCAN+U", "program": "dft", "energy_above_hull_meV_per_atom": 13, "magnetic_order": "antiferromagnetic"}, "notes_on_the_results": {"notes": ["At Np the calculation gives a quadrupole coupling eQVzz of +55.23 mm/s, from Vzz = +28.2 along ⟨100⟩ (towards a neighbouring O) and η = 0, with Vzz in 10²¹ V/m².", "No quadrupole coupling is given as a value, since the f shell may be partly filled, and this calculation can't be relied on for which of its orbitals are filled.", "No hyperfine field is given, since at Np it usually comes mostly from the 5f electrons' orbital moment, which needs spin–orbit coupling.", "The remaining notes are on the crystal's structure and ground state.", "The electrons with a U may settle in several states, and this is the lowest that a search found in this cell.", "The ground state's band edges weren't searched for again with spin–orbit coupling, so its gap with that may be too wide."]}, "run_times": {"this_property": ["r²SCAN single point (40 atoms, 3×3×3 k-mesh, spin-polarised): 60 s on 4 vCPUs (Intel Xeon).", "r²SCAN single point (40 atoms, 5×5×5 k-mesh, spin-polarised): 45 s on 16 vCPUs (Intel Xeon).", "r²SCAN single point with electric field gradients (40 atoms, 5×5×5 k-mesh, spin-polarised, 800 eV cutoff): 74 s on 16 vCPUs (Intel Xeon).", "Together these used 36 vCPU-minutes."]}}